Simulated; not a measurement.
{"material": "SnSe₂ on Bi₂Te₂S", "family": "stacked monolayers of unlike semiconductors", "design": {"first": "Bi2Te2S", "second": "SnSe2"}, "what": "The band offsets of one monolayer on another. The barrier for an electron is the second sheet's conduction edge less the first's, and for a hole the first's valence edge less the second's. Where a sheet's two faces are of different elements, the one named last faces the other sheet. A polar sheet's free structure may be given either way up. No sheet's stability was tested. Structures are Cartesian, in Å.", "method": "The programs are VASP 6.6.1 (our patched build r9) and our DFT code, both without spin polarisation. Each free sheet is relaxed in r²SCAN+rVV10 in VASP, within its structure type, after a rough relaxation in PBEsol. Its band edges against the vacuum are from HSE06 in VASP, plus a shift by spin–orbit coupling. Its r²SCAN edges, which are given for comparison, are also VASP's, without the coupling. For Bi₂Te₂S, the spin–orbit shift is the difference between HSE06's bands with and without the coupling, in our DFT code. That sheet's bands are then interpolated onto a finer k-mesh, with the help of r²SCAN's bands with the coupling, also from our DFT code. For SnSe₂, the spin–orbit shift is from r²SCAN in VASP. A slightly strained common cell gives the spacing, the binding and the dipole that joining makes, which is added to the offsets. The stack is relaxed in r²SCAN+rVV10 in VASP, with no dipole correction. Its binding and dipole are from single points in r²SCAN+rVV10 in our DFT code, with a dipole correction and without spin–orbit coupling. The common cell stands for a twisted or incommensurate stack, on which the spacing and binding depend. The sheets' mixing of states and screening of each other are left out, as are excitons, and an alloy is one ordered cell. The check against measurements used only VASP, with spin–orbit shifts from r²SCAN, so the steps in our DFT code are untested against measurement.", "check_against_measurements": {"summary": "No barrier for electrons was scored against a measurement in this family. Five between dichalcogenides of Mo, W or Pt were missed by 0.07 eV on average (Baranowski 2017, Li 2021, Catanzaro 2023, Zhao 2024, Zhang 2025). The one that was found for another sheet, from MoS₂ into BN, is converted from two measurements for holes that disagree (Xing 2020, Huberich 2026), and the calculation is 1.3 eV under their mean. The barrier for holes failed its check, mostly through doubtful measurements that it missed by up to 2.8 eV, as from WSe₂ into SnS₂ (Zribi 2019). It was 0.4 to 0.5 eV too small into BN from three dichalcogenides (Ulstrup 2019, Sushko 2020, Magorrian 2022), and 0.4 too large from MoSe₂ into PbI₂ (Xiao 2020). From WS₂ into GaS it is 0.97 eV, against 0.58 for stoichiometric GaS and 0.92 for a sulphur-poor film (Lu 2021). The least change below is a guess from those misses. No binding energy was checked.", "properties": {"barrier for electrons": {"bar": "unchecked", "least_change_taken_as_resolved": "0.6 eV"}}, "failed": {"barrier for holes": "an error in a change of 1.12 eV, against a bar of 0.35 and 1.07 for predicting no change, mostly through three doubtful measurements among nine"}}, "caution": "Some of these results are doubtful; see the notes after them.", "first": {"name": "Bi2Te2S", "formula": "Bi2Te2S", "structure_type": "five planes, like Bi₂Te₃", "edges_against_the_facing_vacuum_eV": {"r2SCAN": {"valence": -5.664, "conduction": -4.424}, "HSE06": {"valence": -5.842, "conduction": -4.404}, "HSE06_with_spin_orbit_shift": {"valence": -5.607, "conduction": -5.032}}, "edges_in_this_cell's_zone": ["0.12 Å⁻¹ from Γ", "Γ"], "gap_eV": 0.576, "least_direct_gap_eV": 0.724, "vacuum_rise_from_far_to_facing_side_eV": 0.0, "before_relaxing": {"symbols": ["Te", "Bi", "S", "Bi", "Te"], "cell": [[4.5, 0.0, 0.0], [-2.25, 3.897114, 0.0], [0.0, 0.0, 18.231097]], "positions": [[0.0, 0.0, 7.0], [0.0, 2.598076, 8.5], [2.25, 1.299038, 9.115549], [0.0, 0.0, 9.731097], [0.0, 2.598076, 11.231097]]}, "relaxed": {"symbols": ["Te", "Bi", "S", "Bi", "Te"], "cell": [[4.242655, 0.0, 0.0], [-2.121328, 3.674247, 0.0], [0.0, 0.0, 21.050007]], "positions": [[0.0, 0.0, 7.0], [0.0, 2.449498, 8.779352], [2.121328, 1.224749, 10.525004], [-0.0, 0.0, 12.270655], [0.0, 2.449498, 14.050007]]}}, "second": {"name": "SnSe2", "formula": "SnSe2", "structure_type": "octahedra, like CdI₂", "edges_against_the_facing_vacuum_eV": {"r2SCAN": {"valence": -6.34, "conduction": -5.214}, "HSE06": {"valence": -6.574, "conduction": -5.08}, "HSE06_with_spin_orbit_shift": {"valence": -6.52, "conduction": -5.068}}, "edges_in_this_cell's_zone": ["Γ", "M"], "gap_eV": 1.452, "least_direct_gap_eV": 1.83, "vacuum_rise_from_far_to_facing_side_eV": -0.0, "before_relaxing": {"symbols": ["Se", "Sn", "Se"], "cell": [[3.7037, 0.0, 0.0], [-1.85185, 3.207498, 0.0], [0.0, 0.0, 16.922763]], "positions": [[-0.0, 2.138332, 7.0], [0.0, 0.0, 8.461381], [1.85185, 1.069166, 9.922763]]}, "relaxed": {"symbols": ["Se", "Sn", "Se"], "cell": [[3.819432, 0.0, 0.0], [-1.909716, 3.307725, 0.0], [0.0, 0.0, 17.158352]], "positions": [[-0.0, 2.20515, 7.0], [-0.0, 0.0, 8.579176], [1.909716, 1.102575, 10.158352]]}}, "alignment": "type I, with both carriers lowest in Bi₂Te₂S", "barriers_from_first_into_second_eV": {"electron": 0.032, "hole": 0.844}, "stack": {"principal_strains": [[0.0199, 0.0199], [-0.0188, -0.0188]], "spacing_A": 3.583, "rigid_binding_meV_per_A2": 13.29, "rise_of_second_sheet_by_the_dipole_eV": 0.069, "before_relaxing": {"symbols": ["Te", "Bi", "S", "Bi", "Te", "Te", "Bi", "S", "Bi", "Te", "Te", "Bi", "S", "Bi", "Te", "Se", "Sn", "Se", "Se", "Sn", "Se", "Se", "Sn", "Se", "Se", "Sn", "Se"], "cell": [[7.495085, 0.0, 0.0], [-3.747542, 6.490934, 0.0], [0.0, 0.0, 27.637359]], "positions": [[0.0, 4.327289, 7.0], [2.498362, 4.327289, 8.779352], [1.249181, 2.163644, 10.525004], [0.0, 4.327289, 12.270655], [2.498362, 4.327289, 14.050007], [0.0, 0.0, 7.0], [2.498362, -0.0, 8.779352], [-2.498361, 4.327289, 10.525004], [0.0, 0.0, 12.270655], [2.498362, -0.0, 14.050007], [3.747543, 2.163645, 7.0], [-1.249181, 2.163644, 8.779352], [4.996723, -1e-06, 10.525004], [3.747543, 2.163645, 12.270655], [-1.249181, 2.163644, 14.050007], [0.31, 2.333645, 20.637359], [-1.563771, 3.415467, 19.058183], [5.931314, 1.251822, 17.479007], [4.057543, 2.333645, 20.637359], [2.183772, 3.415467, 19.058183], [2.183771, 1.251822, 17.479007], [-1.563771, 5.579112, 20.637359], [0.31, 0.17, 19.058183], [4.057543, 4.497289, 17.479007], [2.183772, 5.579112, 20.637359], [4.057543, 0.17, 19.058183], [0.31, 4.497289, 17.479007]]}, "relaxed": {"symbols": ["Te", "Bi", "S", "Bi", "Te", "Te", "Bi", "S", "Bi", "Te", "Te", "Bi", "S", "Bi", "Te", "Se", "Sn", "Se", "Se", "Sn", "Se", "Se", "Sn", "Se", "Se", "Sn", "Se"], "cell": [[7.495085, 0.0, 0.0], [-3.747542, 6.490934, 0.0], [0.0, 0.0, 27.732587]], "positions": [[0.001156, 4.327137, 7.0], [2.498541, 4.327487, 8.747112], [1.261678, 2.154951, 10.465382], [0.001915, 4.328774, 12.183654], [2.484683, 4.32826, 13.943894], [0.000375, 0.000306, 7.00192], [2.499553, 0.001611, 8.748018], [-2.508921, 4.321842, 10.469242], [0.001396, -0.003155, 12.188638], [2.503749, -0.018861, 13.937423], [3.748195, 2.163973, 7.003332], [6.246239, 2.161886, 8.748174], [1.25013, 6.505793, 10.465865], [3.746033, 2.165947, 12.182015], [6.256545, 2.183221, 13.927316], [0.300904, 2.335126, 20.729484], [-1.562874, 3.415804, 19.125277], [5.922308, 1.228836, 17.530218], [4.057354, 2.335318, 20.728955], [2.183772, 3.418694, 19.122572], [2.175332, 1.271279, 17.52301], [-1.56026, 5.585227, 20.732587], [0.311055, 0.168801, 19.132957], [4.076892, 4.501044, 17.51612], [2.183519, 5.566889, 20.731789], [4.055341, 0.167721, 19.129054], [0.30345, 4.49636, 17.509189]]}}, "notes_on_the_results": {"warnings": ["One barrier is too near zero for this method to settle the type of alignment."]}, "run_times": ["HSE06 bands of a free sheet in our DFT code, on 12×12 k-points (5 atoms): 15 s on 16 vCPUs (AMD EPYC).", "HSE06 bands of a free sheet with spin–orbit coupling in our DFT code, on 12×12 k-points (5 atoms): 1,096 s on 16 vCPUs (Intel Xeon).", "r²SCAN bands of a free sheet with spin–orbit coupling in our DFT code, on 24×24 k-points (5 atoms): 25 s on 16 vCPUs (Intel Xeon).", "single point in r²SCAN+rVV10, in our DFT code, 3 runs (12 to 27 atoms): 16 to 33 s each on 8 vCPUs (AMD EPYC, Intel Xeon)."]}